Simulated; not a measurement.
{"formula": "PdPt9Sb2", "space_group": "P4/mmm", "property": "orbital make-up of the electronic states", "method": {"name": "r²SCAN, with Löwdin's projections of the states", "program": "our DFT code", "known_error": "In our tests on 61 crystals, our DFT code and VASP agreed within 0.05 eV on a centre and 1 point on a share nine times in ten, but another choice of orbitals often changes a share by 10 to 60% of itself, and typically moves a centre by 0.1 eV, or by 0.3 for an early metal's d and 0.7 for a metal's p."}, "notes": ["Our DFT code projects the states on free atoms' orbitals, made orthogonal by Löwdin's method, and our own script averages over energy, so counts and shares are approximate.", "A shell's centre is the mean energy of the middle 80% of its filled states, over all its element's atoms, and its marks are the means around their 10% and 90% points. Its count includes its share of the bonds, so a formally empty shell has one too.", "Energies are from the Fermi level, and states are counted down to −12 eV, or −17 for Sb 5s and Sb 5p. A shell may have gaps between its marks, so its centre is a mean and needn't be a level. Weight in a distant band can pull a mark far out, and the centre too.", "Densities of states are of both spins, and are converged to about 5%, except beside narrow peaks and in dips. Those at the Fermi level are averaged over about 0.1 eV, so beside a steep edge they take in its tail.", "The rest of the states lies in shells that aren't named, such as most elements' outer s, or in no orbital, as between the atoms. Most metals' empty p shells aren't projected on, so their neighbours' counts and shares take in part of that weight.", "These states are calculated without spin–orbit coupling, which would split Pt 5d and Sb 5p."], "values": {"filled_shells": {"Pd 4d": {"electrons_per_atom": 9.3, "centre_eV": -2.4, "lower_mark_eV": -5.1, "upper_mark_eV": -0.5}, "Pt 5d": {"electrons_per_atom": 9.0, "centre_eV": -3.34, "lower_mark_eV": -5.9, "upper_mark_eV": -0.9}, "Sb 5s": {"electrons_per_atom": 1.7, "centre_eV": -10.2, "lower_mark_eV": -12.4, "upper_mark_eV": -1.6}, "Sb 5p": {"electrons_per_atom": 3.0, "centre_eV": -5.78, "lower_mark_eV": -7.9, "upper_mark_eV": -2.0}}, "states_at_the_fermi_level_per_eV_per_atom": 0.69, "mean_states_per_eV_per_atom_in_ranges_from_the_fermi_level": {"−1.5 to 0 eV": 1.01, "−0.3 to 0 eV": 0.9, "0 to 0.3 eV": 0.55, "0 to 1.5 eV": 0.48}, "shares_at_the_fermi_level_percent": {"Pt 5d": 82, "Pd 4d": 10, "Sb 5p": 3, "Sb 5s": 1, "the rest": 4}, "states_at_the_fermi_level_per_eV_per_atom_of_its_element": {"Pd 4d": 0.84, "Pt 5d": 0.75, "Sb 5s": 0.049, "Sb 5p": 0.11}}, "structure": {"cell": {"a": 3.981, "c": 12.223}, "sites": [["Pd", "1a", 0, 0, 0], ["Pt", "1c", 0.5, 0.5, 0], ["Pt", "2e", 0, 0.5, 0.5], ["Pt", "2h", 0.5, 0.5, 0.3384], ["Pt", "4i", 0, 0.5, 0.1621], ["Sb", "2g", 0, 0, 0.3166]], "relaxed_in": "r²SCAN", "starting_structure": "a calculated one from the Alexandria database"}, "ground_state": {"method": "r²SCAN", "program": "our DFT code", "energy_above_hull_meV_per_atom": 59, "magnetic_order": "none"}, "notes_on_the_results": {"notes": ["Within 1.5 eV of the Fermi level the density of states, per eV and atom and averaged over about 0.1 eV, is highest (1.57) at −0.55 eV. It stays above half of that from −0.88 to −0.08 eV. Within 1.5 eV of the Fermi level it is lowest (0.20) at +0.45 eV."]}, "run_times": {"this_property": ["Our DFT code, r²SCAN single point with density of states (12 atoms, 243 k-points, 1,734-point k-mesh for the density of states): 21 s on 16 vCPUs (AMD EPYC)."]}}